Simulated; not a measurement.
{"formula": "V2Co3Pt4", "space_group": "C2/m", "property": "orbital make-up of the electronic states", "method": {"name": "r²SCAN, with Löwdin's projections of the states", "program": "our DFT code", "known_error": "In our tests on 61 crystals, our DFT code and VASP agreed within 0.05 eV on a centre and 1 point on a share nine times in ten, but another choice of orbitals often changes a share by 10 to 60% of itself, and typically moves a centre by 0.1 eV, or by 0.3 for an early metal's d and 0.7 for a metal's p."}, "notes": ["Our DFT code projects the states on free atoms' orbitals, made orthogonal by Löwdin's method, and our own script averages over energy, so counts and shares are approximate.", "A shell's centre is the mean energy of the middle 80% of its filled states, over all its element's atoms, and its marks are the means around their 10% and 90% points. Its count includes its share of the bonds, so a formally empty shell has one too.", "Energies are from the Fermi level, and states are counted down to −12 eV, or −17 for V 3d. A shell may have gaps between its marks, so its centre is a mean and needn't be a level. Weight in a distant band can pull a mark far out, and the centre too.", "Densities of states are of both spins, and are converged to about 5%, except beside narrow peaks and in dips. Those at the Fermi level are averaged over about 0.1 eV, so beside a steep edge they take in its tail.", "The rest of the states lies in shells that aren't named, such as most elements' outer s, or in no orbital, as between the atoms. Most metals' empty p shells aren't projected on, so their neighbours' counts and shares take in part of that weight.", "These states are calculated without spin–orbit coupling, which would split Pt 5d.", "The remaining notes are on the crystal's structure and ground state.", "r²SCAN puts the magnetic metals Cr, Fe and Co too low in energy beside many of their compounds, so one that has been made can seem unstable, most of all where that element is among its competing phases.", "r²SCAN can give a metal moments that are too large, or that the real one lacks, and can choose the wrong order."], "structure": {"cell": {"a": 8.423, "b": 3.828, "c": 7.907, "beta": 109.03}, "sites": [["V", "4i", 0.3236, 0, 0.7638], ["Co", "2a", 0, 0, 0], ["Co", "4i", 0.3396, 0, 0.449], ["Pt", "4i", 0.0131, 0, 0.3333], ["Pt", "4i", 0.336, 0, 0.111]], "relaxed_in": "r²SCAN", "starting_structure": "a calculated one from the Alexandria database"}, "values": {"filled_shells": {"V 3d": {"electrons_per_atom": 3.9, "centre_eV": -2.34, "lower_mark_eV": -5.6, "upper_mark_eV": -0.4}, "Co 3d": {"electrons_per_atom": 7.7, "centre_eV": -2.68, "lower_mark_eV": -5.1, "upper_mark_eV": -0.8}, "Pt 5d": {"electrons_per_atom": 8.9, "centre_eV": -4.22, "lower_mark_eV": -6.3, "upper_mark_eV": -1.7}}, "states_at_the_fermi_level_per_eV_per_atom": 0.78, "mean_states_per_eV_per_atom_in_ranges_from_the_fermi_level": {"−1.5 to 0 eV": 0.91, "−0.3 to 0 eV": 0.74, "0 to 0.3 eV": 0.79, "0 to 1.5 eV": 1.19}, "shares_at_the_fermi_level_percent": {"Co 3d": 39, "V 3d": 33, "Pt 5d": 18, "the rest": 10}, "states_at_the_fermi_level_per_eV_per_atom_of_its_element": {"V 3d": 1.15, "Co 3d": 0.92, "Pt 5d": 0.31}}, "ground_state": {"method": "r²SCAN", "program": "our DFT code", "energy_above_hull_meV_per_atom": 56, "magnetic_order": "ferrimagnetic"}, "notes_on_the_results": {"notes": ["Within 1.5 eV of the Fermi level the density of states, per eV and atom and averaged over about 0.1 eV, is highest (1.61) at +1.05 eV. Within 1.5 eV of the Fermi level it is lowest (0.70) at −0.25 eV."]}, "run_times": {"this_property": ["Our DFT code, r²SCAN single point with density of states (9 atoms, 10×10×10 k-mesh, 19×19×19 k-mesh for the density of states, spin-polarised): 6.0 min on 16 vCPUs (Intel Xeon)."]}}